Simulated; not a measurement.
{"material": "amorphous SiO₂/largely crystalline HfO₂ with an oxide layer of 50% Ta and 50% Y", "family": "dipole layers between amorphous silica and largely crystalline hafnia", "design": {"dopant": "Y", "codopant": "Ta", "share": 50}, "added_cations_1e14_per_cm2": {"Ta": 3.63, "Y": 3.63}, "method": "Learned potentials made this structure. NEP89 quenched the two films, and PET-MAD relaxed them, and then, with every mass set to 25 u, melted the middle of the stack at 5000 K, held it at 3200 K for 4.5 ps, cooled it to 1400 K in 9 ps and then to 100 K, and relaxed it. r²SCAN at 500 eV (PAW, Γ point, dipole correction) then relaxed it for up to 12 steps, towards 0.12 eV/Å. Atoms tagged 0 stayed where the potentials put them, and those tagged 2 moved as one body. The undoped stacks' and crystalline oxides' values were calculated beforehand in the DFT code, with the same PAW files. A threshold shift is the vacuum step of a blank, which is the same stack with a layer of HfO₂, less this stack's.", "check_against_measurements": "This method missed its check: for six elements, differences between mean shifts were 0.32 V off, where 0.25 was allowed and predicting no change gives 0.44. That supports a large change's direction, and not its size. The other quantities are unchecked. Measured with Y alone, in other stacks: −0.14 V for 0.1 nm of its oxide, and −0.22 V for 0.7 nm (Zheng et al., IEEE Transactions on Electron Devices, 2022).", "limits": "There is no silicon channel, gate metal or fixed charge, and the layer was put at the interface by hand. The potentials have no explicit long-range electrostatics. PET-MAD's energies favour large dipoles more than r²SCAN's do, so it probably exaggerates differences between layers. The slab's free faces can set its gap. The melt's height is fixed by an assumed volume for each oxide, which the added thickness mostly repeats.", "note": "This is one small glass. Its step scatters from glass to glass by 0.6 to 1.2 V, depending on the layer, so only the mean of many is a prediction. A state's shares are as the DFT code divides it among the atoms, and another division would give other shares.", "zero_of_the_shifts": "The blank only adds HfO₂ to HfO₂, which should shift nothing, yet its vacuum step lies 0.26 ± 0.05 V from that of the stack with no layer, for an unknown cause. So the zero of these shifts is unsure by about that much, and those from the blank were mostly more negative than the measured ones. This layer's mean shift is negative from the blank and positive from the stack with no layer, so the calculation doesn't show which way it moves a threshold.", "threshold_shift_of_all_cells_V": {"mean": -0.255, "standard_error": 0.076, "cells": 125, "mean_from_the_stack_with_no_layer": 0.014}, "r2SCAN": {"vacuum_step_hafnia_less_silica_eV": -0.775, "slab_gap_eV": 3.245, "highest_filled_state_shares": {"O": 0.93, "Si": 0.0, "Hf": 0.06, "Y": 0.0, "Ta": 0.0}, "lowest_empty_state_shares": {"O": 0.39, "Si": 0.0, "Hf": 0.17, "Y": 0.01, "Ta": 0.44}, "threshold_shift_V": -0.251, "largest_force_left_eV_per_angstrom": 0.085, "dopants": {"Ta": {"effective_coordination_number": 4.98, "oxygen_bond_angstrom": 1.938, "share_of_its_oxygens_on_Si": 0.05, "share_of_its_oxygens_on_Hf": 0.8}, "Y": {"effective_coordination_number": 5.56, "oxygen_bond_angstrom": 2.28, "share_of_its_oxygens_on_Si": 0.29, "share_of_its_oxygens_on_Hf": 0.65}}, "Si_O_Si_bridges": 45, "oxygens_on_one_Si": 6, "O_O_bonds": 0}, "structure_from_the_learned_potentials": {"cell_angstrom": [10.5, 10.5, 29.0], "elements": "O Si O Si O O O O O O Si O Si O O O O Si O Si O O O Si O O Si O O O O Si Si Si O O Si O Si O O O O O O O Si Si Si O Si O Si Si O Si O O O O Si O Si Si O O O O O O Si O O Hf O O O O O O O Hf O O Hf O O Hf Hf Hf Hf O O O O O Hf O O O O O Hf O Hf Hf Hf O Hf O Hf Hf O O O Hf O Hf Hf O O O O Hf O O O O O O Hf O O Hf O O Hf O O Hf Hf O O O O Y Ta O Ta O O O Y O O O O O O O Ta Ta O Y O O O Y", "tags": "100011000101101101011011100110011111000111001110001001111000010000000100112112122211122211122211212112212121122112112112212212222112221121122211111111111111111111111111", "positions_angstrom": [[1.506, 3.552, 9.858], [8.499, 0.38, 6.24], [6.005, 5.307, 7.832], [9.253, 5.872, 6.775], [7.051, 1.728, 11.862], [6.942, 3.49, 9.718], [2.183, 1.842, 8.021], [8.112, 10.235, 7.683], [0.698, 2.908, 6.1], [6.233, 8.838, 8.967], [9.8, 2.844, 6.947], [9.52, 5.537, 10.232], [1.031, 2.129, 9.169], [5.594, 0.103, 7.214], [3.274, 4.913, 11.724], [0.862, 1.192, 10.48], [1.512, 9.627, 7.689], [6.372, 8.095, 10.408], [10.091, 1.973, 8.284], [9.228, 7.031, 9.652], [4.522, 4.427, 9.647], [7.318, 10.379, 5.228], [6.308, 0.787, 9.681], [4.77, 5.218, 11.061], [4.667, 0.814, 12.05], [7.854, 5.862, 5.942], [1.434, 7.113, 5.926], [10.118, 1.653, 12.954], [5.338, 6.789, 10.814], [1.994, 0.681, 5.66], [9.397, 4.352, 7.314], [1.482, 7.633, 10.61], [0.937, 1.136, 12.118], [1.823, 4.706, 10.948], [1.664, 6.093, 10.18], [6.349, 9.364, 11.48], [5.011, 2.874, 6.025], [5.503, 6.865, 5.725], [4.252, 7.87, 5.732], [7.865, 7.479, 10.379], [1.776, 7.726, 12.214], [1.05, 10.071, 12.445], [9.069, 6.907, 8.038], [4.816, 9.271, 5.017], [10.455, 8.002, 10.144], [2.322, 1.986, 15.618], [7.06, 3.306, 11.345], [2.5, 8.381, 8.081], [2.096, 2.129, 6.416], [8.59, 2.023, 6.218], [1.459, 8.838, 13.377], [5.71, 4.23, 5.444], [5.738, 3.947, 8.708], [9.51, 5.062, 11.767], [8.495, 3.824, 11.893], [6.023, 0.492, 11.293], [0.593, 4.582, 12.114], [1.685, 7.072, 7.545], [0.053, 6.23, 5.807], [9.991, 10.393, 5.934], [1.025, 9.971, 6.159], [5.874, 4.324, 11.9], [6.66, 10.376, 8.395], [6.28, 5.552, 6.231], [3.852, 8.416, 7.199], [5.303, 1.534, 5.143], [3.381, 3.003, 5.991], [5.571, 2.79, 7.57], [1.128, 8.597, 5.331], [2.154, 1.973, 12.815], [5.718, 0.02, 5.59], [2.946, 6.941, 5.24], [2.887, 2.435, 18.083], [9.926, 2.753, 20.176], [6.4, 9.24, 22.164], [6.219, 5.346, 18.893], [2.706, 10.366, 18.183], [6.397, 3.993, 22.165], [8.383, 4.15, 20.234], [8.15, 3.667, 23.976], [8.15, 8.918, 23.976], [4.648, 5.107, 22.458], [4.787, 10.287, 20.169], [0.137, 3.025, 18.278], [3.074, 9.177, 16.346], [9.898, 9.241, 22.16], [1.156, 1.224, 23.923], [8.148, 10.356, 22.45], [2.717, 6.544, 19.85], [3.244, 3.876, 16.608], [8.596, 10.484, 18.566], [9.902, 1.266, 21.969], [4.65, 1.224, 23.923], [2.896, 3.994, 22.166], [4.892, 2.59, 19.753], [0.9, 9.94, 16.5], [4.65, 10.354, 22.451], [9.812, 8.635, 18.179], [1.147, 3.664, 23.983], [4.486, 0.128, 16.331], [6.818, 7.837, 18.007], [6.399, 6.517, 21.974], [2.898, 7.77, 23.555], [7.98, 9.646, 20.238], [2.898, 2.518, 23.55], [2.942, 3.577, 19.938], [9.899, 2.52, 23.551], [1.545, 4.503, 15.909], [9.742, 8.606, 16.086], [1.144, 8.918, 23.977], [1.149, 5.105, 22.458], [1.068, 1.502, 17.146], [4.536, 7.587, 19.26], [2.901, 1.271, 21.963], [6.37, 10.309, 18.167], [4.557, 1.037, 18.445], [4.645, 3.665, 23.979], [6.141, 8.927, 19.825], [6.397, 9.462, 16.122], [9.902, 3.99, 22.164], [8.142, 1.228, 23.92], [1.325, 2.597, 20.548], [1.155, 6.477, 23.927], [1.148, 10.357, 22.45], [7.268, 2.812, 14.668], [2.903, 6.52, 21.971], [2.897, 9.245, 22.168], [9.898, 6.516, 21.973], [8.151, 6.476, 23.929], [2.112, 7.842, 17.658], [6.809, 3.443, 19.143], [6.397, 1.267, 21.964], [4.65, 8.914, 23.976], [6.4, 7.768, 23.555], [0.234, 8.379, 14.34], [3.019, 5.071, 18.317], [9.899, 7.773, 23.552], [8.231, 1.808, 19.232], [5.72, 2.529, 17.401], [6.397, 2.519, 23.548], [8.151, 5.106, 22.456], [4.649, 6.474, 23.933], [4.921, 5.216, 16.538], [4.173, 5.164, 20.462], [1.511, 8.292, 20.198], [4.066, 1.222, 14.089], [6.315, 3.76, 15.889], [9.02, 6.29, 12.72], [8.546, 6.235, 14.577], [7.734, 3.988, 17.271], [4.795, 8.046, 16.359], [2.731, 9.279, 14.344], [0.852, 3.189, 14.207], [4.589, 3.186, 15.088], [10.131, 2.111, 15.826], [6.451, 0.11, 14.577], [0.112, 0.453, 18.922], [1.384, 5.167, 20.33], [9.574, 6.597, 16.259], [7.932, 8.127, 15.098], [5.397, 6.601, 17.851], [1.117, 9.173, 18.653], [6.94, 5.462, 14.957], [9.914, 4.462, 16.86], [2.594, 8.413, 9.697], [9.548, 4.61, 14.675], [8.447, 10.248, 16.469], [8.454, 1.16, 14.393]]}, "structure_after_r2SCAN": {"cell_angstrom": [10.5, 10.5, 29.0], "elements": "O Si O Si O O O O O O Si O Si O O O O Si O Si O O O Si O O Si O O O O Si Si Si O O Si O Si O O O O O O O Si Si Si O Si O Si Si O Si O O O O Si O Si Si O O O O O O Si O O Hf O O O O O O O Hf O O Hf O O Hf Hf Hf Hf O O O O O Hf O O O O O Hf O Hf Hf Hf O Hf O Hf Hf O O O Hf O Hf Hf O O O O Hf O O O O O O Hf O O Hf O O Hf O O Hf Hf O O O O Y Ta O Ta O O O Y O O O O O O O Ta Ta O Y O O O Y", "tags": "100011000101101101011011100110011111000111001110001001111000010000000100112112122211122211122211212112212121122112112112212212222112221121122211111111111111111111111111", "positions_angstrom": [[1.522, 3.478, 9.869], [8.499, 0.38, 6.24], [6.005, 5.307, 7.832], [9.253, 5.872, 6.775], [7.034, 1.705, 11.836], [6.944, 3.477, 9.7], [2.183, 1.842, 8.021], [8.112, 10.235, 7.683], [0.698, 2.908, 6.1], [6.232, 8.836, 8.956], [9.8, 2.844, 6.947], [9.532, 5.465, 10.124], [1.028, 2.089, 9.146], [5.594, 0.103, 7.214], [3.292, 4.882, 11.716], [0.851, 1.056, 10.356], [1.512, 9.627, 7.689], [6.388, 8.081, 10.389], [10.091, 1.973, 8.284], [9.241, 6.992, 9.641], [4.524, 4.426, 9.644], [7.318, 10.379, 5.228], [6.33, 0.796, 9.659], [4.788, 5.209, 11.06], [4.621, 0.78, 11.896], [7.854, 5.862, 5.942], [1.434, 7.113, 5.926], [10.057, 1.536, 12.762], [5.357, 6.776, 10.814], [1.994, 0.681, 5.66], [9.397, 4.352, 7.314], [1.521, 7.555, 10.56], [0.883, 0.994, 11.979], [1.862, 4.662, 10.906], [1.722, 6.026, 10.095], [6.381, 9.354, 11.452], [5.011, 2.874, 6.025], [5.503, 6.865, 5.725], [4.252, 7.87, 5.732], [7.878, 7.46, 10.349], [1.854, 7.609, 12.149], [0.96, 9.923, 12.282], [9.069, 6.907, 8.038], [4.816, 9.271, 5.017], [10.487, 7.925, 10.138], [2.273, 1.955, 15.393], [7.069, 3.283, 11.322], [2.5, 8.381, 8.081], [2.096, 2.129, 6.416], [8.59, 2.023, 6.218], [1.454, 8.75, 13.247], [5.71, 4.23, 5.444], [5.738, 3.947, 8.708], [9.533, 5.015, 11.665], [8.527, 3.771, 11.819], [6.02, 0.468, 11.247], [0.607, 4.561, 12.036], [1.685, 7.072, 7.545], [0.053, 6.23, 5.807], [9.991, 10.393, 5.934], [1.025, 9.971, 6.159], [5.898, 4.309, 11.881], [6.66, 10.376, 8.395], [6.28, 5.552, 6.231], [3.852, 8.416, 7.199], [5.303, 1.534, 5.143], [3.381, 3.003, 5.991], [5.571, 2.79, 7.57], [1.128, 8.597, 5.331], [2.092, 1.835, 12.663], [5.718, 0.02, 5.59], [2.946, 6.941, 5.24], [2.86, 2.427, 17.816], [9.909, 2.757, 19.902], [6.387, 9.253, 21.82], [6.193, 5.324, 18.57], [2.644, 10.36, 17.948], [6.385, 4.006, 21.822], [8.369, 4.173, 19.911], [8.138, 3.68, 23.633], [8.137, 8.931, 23.633], [4.635, 5.12, 22.115], [4.773, 10.253, 19.86], [0.145, 3.02, 18.014], [3.023, 9.142, 16.156], [9.886, 9.254, 21.817], [1.144, 1.238, 23.58], [8.136, 10.369, 22.107], [2.693, 6.566, 19.515], [3.203, 3.858, 16.319], [8.54, 10.509, 18.269], [9.889, 1.279, 21.626], [4.638, 1.238, 23.58], [2.883, 4.007, 21.822], [4.861, 2.579, 19.478], [0.855, 9.897, 16.286], [4.638, 10.368, 22.108], [9.75, 8.641, 17.943], [1.134, 3.678, 23.64], [4.433, 0.084, 16.118], [6.779, 7.806, 17.653], [6.386, 6.53, 21.63], [2.886, 7.784, 23.212], [7.961, 9.642, 19.921], [2.886, 2.531, 23.207], [2.917, 3.589, 19.634], [9.887, 2.533, 23.208], [1.503, 4.472, 15.635], [9.687, 8.558, 15.878], [1.132, 8.931, 23.634], [1.136, 5.118, 22.115], [1.036, 1.478, 16.929], [4.523, 7.586, 18.951], [2.889, 1.284, 21.62], [6.35, 10.283, 17.88], [4.523, 1.027, 18.179], [4.632, 3.678, 23.636], [6.128, 8.894, 19.525], [6.336, 9.397, 15.875], [9.889, 4.003, 21.821], [8.129, 1.241, 23.577], [1.302, 2.623, 20.272], [1.142, 6.49, 23.584], [1.135, 10.37, 22.107], [7.248, 2.796, 14.409], [2.891, 6.534, 21.628], [2.885, 9.258, 21.825], [9.886, 6.53, 21.63], [8.138, 6.49, 23.586], [2.066, 7.809, 17.471], [6.775, 3.428, 18.884], [6.384, 1.28, 21.621], [4.638, 8.928, 23.633], [6.387, 7.782, 23.212], [0.265, 8.236, 14.21], [3.038, 5.097, 17.983], [9.887, 7.786, 23.209], [8.198, 1.823, 18.935], [5.699, 2.494, 17.141], [6.384, 2.533, 23.205], [8.138, 5.12, 22.113], [4.636, 6.487, 23.59], [4.885, 5.185, 16.206], [4.151, 5.178, 20.119], [1.446, 8.293, 19.964], [3.992, 1.144, 13.928], [6.279, 3.729, 15.624], [9.045, 6.293, 12.531], [8.51, 6.206, 14.365], [7.694, 3.944, 16.994], [4.72, 7.999, 16.068], [2.712, 9.291, 14.16], [0.785, 3.103, 14.013], [4.556, 3.113, 14.841], [10.082, 2.061, 15.618], [6.375, 0.058, 14.338], [0.064, 0.456, 18.685], [1.368, 5.18, 19.978], [9.49, 6.562, 16.071], [7.903, 8.1, 14.832], [5.351, 6.56, 17.536], [1.046, 9.175, 18.434], [6.897, 5.432, 14.69], [9.86, 4.425, 16.626], [2.619, 8.388, 9.687], [9.511, 4.58, 14.454], [8.396, 10.207, 16.189], [8.374, 1.102, 14.163]]}, "run_times": ["melt and quench of 2 cells with the learned potential PET-MAD, 64 runs (168 atoms): 2,266 to 6,217 s each on 4 vCPUs (AMD EPYC, Intel Xeon).", "r²SCAN relaxation, 128 runs (168 atoms): 132 to 744 s each on 16 vCPUs (AMD EPYC, Intel Xeon).", "HSE06 single point, 4 runs (168 atoms): 416 to 631 s each on 16 vCPUs (AMD EPYC)."]}